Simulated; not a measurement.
{"formula": "NaLiPaCl6", "space_group": "P-31c", "property": "magnetic ground state among collinear orders", "method": {"name": "r²SCAN+rVV10", "program": "dft", "known_error": "On compounds of Ce, Yb and the actinides in our tests, it told rightly whether a magnet has a net moment or is an antiferromagnet in 29 of 41, and gave moments to 30 of 43 that have no magnetic order. Its competing phases and elements may have used any of our builds. Put on one zero, their energies agreed within 0.13 meV per atom in nine of ten, but about one magnetic run in fifty ended in another state."}, "notes": ["The moments are spins alone, and a site's is that within a sphere whose radius is about 0.4 of its atom's shortest bond.", "The values with spin–orbit coupling rest on a further run, with no atom moved and the spins started along c. All the others leave it out.", "Few compounds of Pa have been made, so a missing competing phase is likelier than usual.", "A partly filled 5f shell has several states in r²SCAN, and a calculation can end in one that is up to 0.1 eV per atom above the lowest, with another gap and another ranking of the magnetic orders.", "The moments on protactinium are the spins alone, without the orbital moment, which opposes the spin and is usually as large or larger. The real moments on protactinium, and their order, may be quite different, or they may vanish.", "r²SCAN puts the filled 5f levels of protactinium too high and the empty ones too low, so the real gap may be much wider than r²SCAN's, as it was by 1.5 to 2 eV in our tests of three dioxides.", "With spin–orbit coupling a gap in r²SCAN+rVV10 is usually too narrow, so it needn't be nearer the real one than the gap without."], "caution": "Some of these results are doubtful; see the notes after them.", "structure": {"cell": {"a": 6.614, "c": 12.173}, "sites": [["Na", "2b", 0, 0, 0], ["Li", "2c", "1/3", "2/3", 0.25], ["Pa", "2d", "2/3", "1/3", 0.25], ["Cl", "12i", 0.0098, 0.3543, 0.1289]], "relaxed_in": "r²SCAN+rVV10", "starting_structure": "a calculated one from the Alexandria database"}, "values": {"magnetic_order": "ferromagnetic", "kind_of_order_is_decided_in_this_method": false, "net_moment_μB_per_formula_unit": 1.0, "magnetisation_T": 0.051, "site_moments_μB": {"Pa": 0.93}, "with_spin_orbit": {"sizes_of_spin_moments_μB": {"Pa": 0.86}, "net_spin_moment_μB_per_formula_unit": 0.93}, "without_it_on_the_same_k_points": {"sizes_of_spin_moments_μB": {"Pa": 0.93}, "net_spin_moment_μB_per_formula_unit": 1.0}, "list_of_orders": [{"order": "parallel spins", "energy_meV_per_magnetic_atom": 0}, {"order": "spins opposed in none of the Pa–Pa pairs at 6.61 Å and half at 7.19 Å", "energy_meV_per_magnetic_atom": 0.0}, {"order": "spins opposed in none of the Pa–Pa pairs at 6.61 Å and all at 7.19 Å", "energy_meV_per_magnetic_atom": 0.0}, {"order": "spins opposed in 2/3 of the Pa–Pa pairs at 6.61 Å and 1/3 at 7.19 Å", "energy_meV_per_magnetic_atom": 0.1}]}, "ground_state": {"method": "r²SCAN+rVV10", "program": "dft", "energy_above_hull_meV_per_atom": 0}, "notes_on_the_results": {"notes": ["By their coarse meshes of k-points, the list's energies can be several meV off.", "The lowest orders that were compared lie within 1 meV per magnetic atom of each other, so in this method the crystal would order only below about 10 K, if at all, unless other pairs of spins couple more strongly.", "The magnetic order is undecided, since the lowest states are too close to rank with confidence. One of them has opposed spins and no net moment, and the values are for another.", "This is the lowest state found from seven collinear starts. The list's distances and energies, per Pa, are from rougher runs with fewer k-points, on the structure relaxed from parallel spins. The list leaves out further states, from +0.1 up."]}}